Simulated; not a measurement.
{"formula": "MgPdAl2", "space_group": "Cmcm", "property": "orbital make-up of the electronic states", "method": {"name": "r²SCAN, with Löwdin's projections of the states", "program": "our DFT code", "known_error": "In our tests on 61 crystals, our DFT code and VASP agreed within 0.05 eV on a centre and 1 point on a share nine times in ten, but another choice of orbitals often changes a share by 10 to 60% of itself, and typically moves a centre by 0.1 eV, or by 0.3 for an early metal's d and 0.7 for a metal's p."}, "notes": ["Our DFT code projects the states on free atoms' orbitals, made orthogonal by Löwdin's method, and our own script averages over energy, so counts and shares are approximate.", "A shell's centre is the mean energy of the middle 80% of its filled states, over all its element's atoms, and its marks are the means around their 10% and 90% points. Its count includes its share of the bonds, so a formally empty shell has one too.", "Energies are from the Fermi level, and states are counted down to −12 eV, or −17 for Al 3p. A shell may have gaps between its marks, so its centre is a mean and needn't be a level. Weight in a distant band can pull a mark far out, and the centre too.", "Densities of states are of both spins, and are converged to about 5%, except beside narrow peaks and in dips. Those at the Fermi level are averaged over about 0.1 eV, so beside a steep edge they take in its tail.", "The rest of the states lies in shells that aren't named, such as most elements' outer s, or in no orbital, as between the atoms. Most metals' empty p shells aren't projected on, so their neighbours' counts and shares take in part of that weight."], "values": {"filled_shells": {"Pd 4d": {"electrons_per_atom": 9.4, "centre_eV": -4.22, "lower_mark_eV": -5.5, "upper_mark_eV": -2.8}, "Al 3p": {"electrons_per_atom": 2.5, "centre_eV": -3.28, "lower_mark_eV": -6.9, "upper_mark_eV": -0.6}}, "states_at_the_fermi_level_per_eV_per_atom": 0.28, "mean_states_per_eV_per_atom_in_ranges_from_the_fermi_level": {"−1.5 to 0 eV": 0.36, "−0.3 to 0 eV": 0.31, "0 to 0.3 eV": 0.27, "0 to 1.5 eV": 0.26}, "shares_at_the_fermi_level_percent": {"Al 3p": 63, "Pd 4d": 11, "the rest": 26}, "states_at_the_fermi_level_per_eV_per_atom_of_its_element": {"Pd 4d": 0.12, "Al 3p": 0.36}}, "structure": {"cell": {"a": 4.051, "b": 9.196, "c": 7.358}, "sites": [["Mg", "4c", 0, 0.0653, 0.25], ["Pd", "4c", 0, 0.7787, 0.25], ["Al", "8f", 0, 0.3545, 0.0556]], "relaxed_in": "r²SCAN", "starting_structure": "a calculated one from the Alexandria database"}, "ground_state": {"method": "r²SCAN", "program": "our DFT code", "energy_above_hull_meV_per_atom": 5, "magnetic_order": "none"}, "notes_on_the_results": {"notes": ["Within 1.5 eV of the Fermi level the density of states, per eV and atom and averaged over about 0.1 eV, is highest (0.40) at −0.95 eV. Within 1.5 eV of the Fermi level it is lowest (0.15) at the upper end of that range.", "The remaining notes are on the crystal's structure and ground state.", "Another structure of this formula, one from Alexandria in space group Pnma, lies 5 meV per atom below the crystal."]}, "run_times": {"this_property": ["Our DFT code, r²SCAN single point with density of states (8 atoms, 500 k-points, 2,916-point k-mesh for the density of states): 19 s on 16 vCPUs (AMD EPYC)."]}}